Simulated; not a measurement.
{"formula": "YB12", "space_group": "Fm-3m", "property": "dilute substitutional solute", "of": {"solute": "V", "on_the_site_of": "Y"}, "method": {"name": "r²SCAN supercell, relaxed in a fixed cell and corrected for its strain", "program": "dft", "known_error": "In pure non-magnetic metals, plain r²SCAN missed 22 measured heats of solution by 0.13 eV on average and up to 0.5, 32 changes of volume by 0.6 Å³ and up to 3.8, with transition metals' the worst, and 18 bindings with a vacancy by 0.07 eV and up to 0.2, and all three heats at saturation were 0.3 to 0.7 eV too high; no compound was checked."}, "notes": ["One atom of V took the place of one of Y in a supercell of 104 atoms that repeats every 10.6 Å, and the atoms were relaxed in the fixed cell."], "values": {"replaces": "Y", "heat_of_solution_from_its_element_eV": 0.48, "chemical_potential_of_the_replaced_atom_for_that_heat_from_its_element_eV": -3.45, "heat_of_solution_at_saturation_eV": 2.81, "change_of_volume_Å3_per_solute_atom": -5.2, "solute_moment_μB": 1.1}, "structure": {"cell": {"a": 7.491}, "sites": [["Y", "4a", 0, 0, 0], ["B", "48i", 0.5, 0.1689, 0.1689]], "relaxed_in": "r²SCAN", "starting_structure": "a measured one from the Crystallography Open Database"}, "ground_state": {"method": "r²SCAN", "program": "dft", "energy_above_hull_meV_per_atom": 0, "magnetic_order": "none"}, "notes_on_the_results": {"notes": ["Its heat of solution on Y is 0.48 eV, counted from bcc V (space group Im-3m). That is for the growth of the host that favours the solute most, with a chemical potential, counted from the element at 0 K, of −3.45 eV for Y, in equilibrium with elemental B. At saturation the heat on Y is 2.81 eV, with chemical potentials, counted from the elements at 0 K, of −2.32 eV for V and −3.45 eV for Y, in equilibrium with elemental B and solid VB₂ from the Materials Project. The higher the heat at saturation, the less dissolves there. The other elements' sites weren't calculated, and may be cheaper.", "Relaxing moves the nearest atoms: 24 B by between 0.07 Å inwards and 0.03 Å outwards. The V ends 0.49 Å off the site, and as nearest neighbours has 24 B at 2.35 to 3.25 Å. By the cell's stress and the host's bulk modulus, each atom of V would shrink the crystal by 5.2 Å³, or 65% of a mean atom's volume. For the fixed cell's strain, 0.01 eV has been taken off its energy there. For a large misfit, larger cells changed the heats by up to 0.2 eV in our three tests, and may change them by more. The V has a moment of 1.09 μB. A real solute's may fluctuate or be screened, which this calculation can't show, and its size and heat depend on it. The cell has a net moment of 0.55 μB, along the solute's.", "No site between the atoms was calculated. The cell was relaxed again after the V had been pushed 0.3 Å off its place, so that no symmetry could hold it. That lowered the cell's energy by 0.12 eV for the lone V on Y, and the results above are for that form. A lower form may still have been missed. Zero-point motion and the entropy of vibrations are left out."]}, "run_times": {"this_property": ["Choice of a supercell: 2 s on 16 vCPUs (Intel Xeon).", "r²SCAN single point, 3 runs (13 atoms, 12×12×12 k-mesh): 9 s each on 4 vCPUs (AMD EPYC), summing to 27 s.", "r²SCAN single point, 4 runs (104 atoms, spin-polarised): from 22 s (3×3×3 k-mesh) to 9.8 min (6×6×6 k-mesh) on 16 vCPUs (AMD EPYC), summing to 12 min.", "r²SCAN relaxation in a fixed cell, 5 runs (104 atoms, 3×3×3 k-mesh): from 13 s (spin-polarised, 4 steps) to 3.5 min (spin-polarised, 7 steps) on 16 vCPUs (AMD EPYC), summing to 4.8 min.", "Together these used 4.6 vCPU-hours.", "Its runs, timed or not, include those on the perfect crystal, but not any shared ones behind its elements' energies and its competing phases."]}}